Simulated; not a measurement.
{"property": "capture of carriers at a defect's level", "host": "4H-SiC", "formula": "SiC", "space_group": "P6_3mc", "defect": "an interstitial C", "symbol": "C_i", "level": "(0/-1)", "method": "Every value is calculated by DFT, and not measured, in our plane-wave PAW DFT code. Each is under its method's name: the screened hybrid HSE06; DD-r²SCAN, which is r²SCAN with a share of 1/ε∞ = 0.151 of unscreened exact exchange; the middle-range hybrid HISS; or plain r²SCAN, whose gap is too narrow. The cell has 160 sites, on r²SCAN's lattice, with a shifted 2×2×2 k-mesh and smooth cutoffs centred on 390 eV (HSE06, DD-r²SCAN, HISS and r²SCAN). Each charge's start came from a search of many sites, shapes and spins in r²SCAN and HSE06, on an earlier build. HSE06 relaxed those starts. To find two states that a downhill path joins, one charge's structure is then given the other charge and relaxed. Each method relaxed both states at those spins, and followed each along the line through the minima, with closed shells kept unpolarised. Lower electronic states were searched for at both minima's structures, and not at the other points. The points take a looser SCF tolerance than the default, which moved a test's energy by under 0.2 meV. Where the carrier leaves its orbital on the defect, the difference of the two curves is extended as a straight line. Levels have Kumagai and Oba's correction (Phys. Rev. B 89, 195205), and count from that method's own band edges. The ions beyond the cell are added, as a second vibration that a point charge displaces, to the relaxation energies, Huang–Rhys factors, light, barriers and cross-sections. Cross-sections follow Alkauskas, Yan and Van de Walle (Phys. Rev. B 90, 075202), on each method's anharmonic curves. All take HSE06's electron–phonon coupling with the bands within 26 meV of the edge, uncorrected for the cell's charge, and a point charge's Sommerfeld factor at HSE06's harmonic mean mass. That analysis is by our own code. There is no spin–orbit coupling, dispersion term, vibrational entropy or narrowing of the gap by vibrations.", "lab_check": {"result": "This kind missed most of the marks that were set before it was compared with measurements. Only its levels passed. The figures are HSE06's, mostly for Si, Ge and GaN, and no gate oxide or silicon nitride was checked.", "levels": "Passed in HSE06 and DD-r²SCAN, and missed in the other two. 55 of 57 were found, and missed by 0.13 eV on average (10% of the gap), and by up to 0.67. DD-r²SCAN's missed by 0.13, HISS's by 0.18 and r²SCAN's by 0.28. Differences within a host missed by 0.14 eV, which is 90% of their mean size, though those over 0.2 eV had the right sign in 93% of pairs. The only three in oxides (Ga₂O₃ and ZnO) were all about 0.4 eV too shallow (34 to 71% of their depth). HSE06's gaps of GaN and AlN are 8% too narrow, and the other hybrids' 5 to 16% too wide. Oxides' gaps may be further off.", "relaxation_energies": "Missed. 20 were too large by 0.17 eV on average (53% of the measured mean), as an offset and not a factor, and the other hybrids' were larger still. In GaN about 0.07 eV of that comes from how the measured ones are defined. Changes within a host were good to 28%, and those over 0.1 eV had the right sign in 96% of pairs. Ten phonon energies were 37% too low, largely as they leave out the ions beyond the cell.", "light": "Missed. All 16 energies were too low, by 0.45 eV on average (17%; DD-r²SCAN's missed by 12% and HISS's by 11%) and by up to 1.3 in ZnO, though changes over 0.2 eV within a host all had the right sign. Ten widths in GaN were within 11% on average, but their order was unreliable.", "cross_sections": "Missed badly. 30 of 44 got a value. The 16 that release under three times their relaxation energy were off by a median factor of 10, and by up to 10⁵. The other 14 were off by a median factor of about 6,000, and by up to 10¹⁰ or more, nearly all too low, as were all 7 at attractive centres.", "barriers": "Missed. The cross-sections' own had a value for only 11, which missed by 0.02 eV on average, or as much as their size. Of the 16 classical barriers on the curves, 8 were under 0.1 eV, and the rest were 0.12 to 2.3 eV. So a high barrier or a small cross-section here doesn't show that the real capture is slow."}, "known_error": "A random sample, of 69 levels of 25 defects, was repeated in HSE06 in a cell about twice as large, at one k-point. In gaps over 2 eV the levels moved by 0.3% of the gap on average, the relaxation energies by 1.5% of their mean and the barriers by 5% of theirs. In narrower gaps those were 1.3%, 7% and 27%, the last mostly in a few cases. Cross-sections typically moved under twofold, but at worst by over 10⁵ (in Ge). By the later, fuller set of those repeats, about one in nine distances between the minima, and one in seven Huang–Rhys factors, moved by 10% or more. Searching 26 crossings in all coordinates changed their barriers by about 20% of their mean, and lowered 5 by over 0.1 eV. In a small cell, VASP's HSE06 repeated 172 sums of the two relaxation energies to 0.3% of their mean in the wider gaps, and to 0.5% in the narrower. In one more it ended in another electronic state, and was 55% higher. A barrier that rests on an extended curve is rough. Searching 61 defects again, with three times the random moves, found a lower state at 7 of their 183 stable charges (4%).", "definitions": "Q is the mass-weighted distance along the straight line from the higher charge's minimum (x = 0) to the lower's (x = 1). A charge's relaxation energy is its energy at the other's structure above its own minimum. Its phonon energy is from the cell's curvature along Q about that minimum, and its Huang–Rhys factor counts the phonons in its relaxation. A barrier on the curves is the least classical energy at which the two states meet, with the carrier at its band's edge. Tunnelling or a crossing off the line can make a real activation energy far lower, and a repulsive centre's field adds to it. Marcus's is (released − λ)²/4λ, for the mean relaxation energy λ, where the two are within twofold. A capture is inverted if it releases more than the final charge's relaxation energy. Light's energies are vertical ones, between the level and that band's edge. They're given where they lie in the gap and both charges keep the carrier on the defect, and don't show that it glows. A width is at half height, for a Gaussian. It takes one vibration along the line for all those in the cell, and so is narrower than they would give wherever soft and stiff ones both take part. A cross-section is for direct capture by many phonons alone, into one final structure, and is the coefficient over √(3kT/m), with the density-of-states mass. It leaves out capture through excited or hydrogen-like states, other vibrations, Auger capture and light, so a real one can be far larger. The carrier is taken to be in its band, though many oxides trap holes by themselves. A host's atom between the sites, with an empty site beside it, has sometimes just swung aside by about 1 Å, with its bonds whole. A small v is a vacancy.", "notes_with_values_in_HSE06_unless_they_name_another_method": ["Some of these results are doubtful; see the notes after them."], "band_gap_eV": {"HSE06": 3.14, "DD-r²SCAN": 3.5, "HISS": 3.68, "r²SCAN": 2.61}, "level_above_valence_band_eV": {"HSE06": 2.8, "DD-r²SCAN": 3.03, "HISS": 3.23, "r²SCAN": 2.42}, "distance_between_the_minima_u½Å": {"HSE06": 0.67, "DD-r²SCAN": 0.62, "HISS": 0.63, "r²SCAN": 0.59}, "longest_move_of_an_atom_Å": {"HSE06": 0.07, "DD-r²SCAN": 0.04, "HISS": 0.05, "r²SCAN": 0.04}, "part_of_each_relaxation_energy_from_ions_beyond_the_cell_eV": 0.09, "states": [{"charge": 0, "net_spin_μB": 2, "structure_in_HSE06": "One C lies 0.69 Å from a 4-fold site of C, with 1 C at 1.36 Å and 2 Si at 1.78 Å. Of the host's other atoms, these have drawn apart: Si–C from 1.88 to 2.61 Å and Si–C from 1.88 to 2.57 Å.", "relaxation_energy_eV": {"HSE06": 0.36, "DD-r²SCAN": 0.36, "HISS": 0.4, "r²SCAN": 0.32}, "phonon_energy_meV": {"HSE06": 70, "DD-r²SCAN": 77, "HISS": 80, "r²SCAN": 73}, "Huang_Rhys_factor": {"HSE06": 4.6, "DD-r²SCAN": 4.3, "HISS": 4.6, "r²SCAN": 3.9}}, {"charge": -1, "net_spin_μB": 1, "structure_in_HSE06": "One C lies 0.71 Å from a 4-fold site of C, with 1 C at 1.40 Å and 2 Si at 1.72 to 1.74 Å. Of the host's other atoms, these have drawn apart: Si–C from 1.90 to 2.53 Å and Si–C from 1.88 to 2.61 Å.", "relaxation_energy_eV": {"HSE06": 0.33, "DD-r²SCAN": 0.34, "HISS": 0.37, "r²SCAN": 0.29}, "phonon_energy_meV": {"HSE06": 68, "DD-r²SCAN": 76, "HISS": 80, "r²SCAN": 71}, "Huang_Rhys_factor": {"HSE06": 4.2, "DD-r²SCAN": 4.0, "HISS": 4.3, "r²SCAN": 3.5}}], "electron_capture": {"reaction": "C_i(0) + e⁻ → C_i(-1)", "centre": "neutral", "energy_released_eV": {"HSE06": 0.34, "DD-r²SCAN": 0.48, "HISS": 0.45, "r²SCAN": 0.19}, "barrier_on_the_curves_eV": {"HSE06": 0.0, "DD-r²SCAN": 0.02, "HISS": 0.0, "r²SCAN": 0.01}, "Marcus's_barrier_eV": {"HSE06": 0.0, "DD-r²SCAN": 0.01, "HISS": 0.0, "r²SCAN": 0.01}, "emitted_light_eV": {"DD-r²SCAN": 0.14, "HISS": 0.07}, "absorbed_light_that_frees_the_carrier_eV": {"HSE06": 0.7, "DD-r²SCAN": 0.84, "HISS": 0.84, "r²SCAN": 0.5}, "direct_multiphonon_cross_section_at_300_K_cm²": {"HSE06": 2.4e-15, "DD-r²SCAN": 1.7e-15, "HISS": 1.8e-15, "r²SCAN": 1.3e-15}, "its_range_among_the_hybrids_in_decades": 0.1, "in_HSE06": {"coupling_eV_per_u½Å": 0.051, "coupling_taken_at": "C_i(-1)", "Sommerfeld_factor_at_300_K": 1.0, "coefficient_at_300_K_cm³_per_s": 4.8e-08, "cross_section_cm²": {"150 K": 3.5e-15, "450 K": 1.9e-15}, "its_activation_energy_near_300_K_eV": -0.01}}, "hole_capture": {"reaction": "C_i(-1) + h⁺ → C_i(0)", "centre": "attractive", "energy_released_eV": {"HSE06": 2.8, "DD-r²SCAN": 3.03, "HISS": 3.23, "r²SCAN": 2.42}, "barrier_on_the_curves_eV": {"HSE06": "over 2.5", "DD-r²SCAN": "over 2.5", "HISS": "over 2.5", "r²SCAN": "over 2.5"}, "Marcus's_barrier_eV": {"HSE06": "over 2.5", "DD-r²SCAN": "over 2.5", "HISS": "over 2.5", "r²SCAN": "over 2.5"}, "emitted_light_eV": {"HSE06": 2.44, "DD-r²SCAN": 2.67, "HISS": 2.84, "r²SCAN": 2.1}, "its_width_at_0_K_eV": {"HSE06": 0.41, "DD-r²SCAN": 0.43, "HISS": 0.45, "r²SCAN": 0.4}, "absorbed_light_that_frees_the_carrier_eV": {"HSE06": 3.12, "DD-r²SCAN": 3.36, "HISS": 3.61}, "doubts_on_the_cross_section": "In HSE06 the capture releases over three times its relaxation energy, where one vibration gives far too little, and other routes usually take over. An attractive centre often captures much faster through its hydrogen-like states.", "direct_multiphonon_cross_section_at_300_K_cm²": {"HSE06": "under 1e-24", "DD-r²SCAN": "under 1e-24", "HISS": "under 1e-24", "r²SCAN": "under 1e-24"}, "in_HSE06": {"coupling_eV_per_u½Å": 0.015, "coupling_taken_at": "C_i(0)", "Sommerfeld_factor_at_300_K": 13.0}}, "agreement_between_methods": {"the_level_lies": {"in the gap's upper half": "HSE06, DD-r²SCAN, HISS and r²SCAN"}, "the_lower_barrier_on_the_curves_is": {"the electron's": "HSE06, DD-r²SCAN, HISS and r²SCAN"}, "the_electron's_capture_is": {"inverted": "HSE06, DD-r²SCAN and HISS", "not inverted": "r²SCAN"}, "the_hole's_capture_is": {"inverted": "HSE06, DD-r²SCAN, HISS and r²SCAN"}, "range_of_λ_among_the_hybrids_as_percent_of_its_mean": 12}, "atoms_in_HSE06": {"orbital_that_takes_the_carrier": "By Löwdin's projections at x = 0.5 and one k-point, which can make like atoms differ, it has 51% on C2 (mostly p) and 6% on C1 (mostly p), and 5% on the half of the atoms that is furthest from the defect.", "bonds_and_near_distances_that_change_most_Å_from_0_to_-1": ["Si3–C2 1.778 → 1.717", "C2–Si4 1.782 → 1.741", "C2–C1 1.359 → 1.396", "Si3–C4 1.878 → 1.906", "Si4–C3 1.894 → 1.917", "Si2–C1 1.780 → 1.758"], "columns": "atom | place at x = 0, in Å from the defect's middle | move to x = 1, in Å | moments at x = 0 and 1, in μB | Bader charges likewise", "nearest_atoms": ["C1 | 0.00 0.00 0.00 | 0.00 0.00 0.00 | 0.54 0.43 | -1.54 -1.66", "C2 | -1.00 0.55 -0.73 | 0.00 0.06 -0.03 | 0.53 0.11 | -1.51 -1.86", "Si1 | 1.25 1.20 0.40 | -0.01 -0.02 -0.02 | 0.10 0.05 | 2.90 2.90", "Si2 | -0.43 -1.68 0.40 | -0.01 0.02 0.00 | 0.10 0.05 | 2.90 2.90", "Si3 | -0.63 0.35 -2.46 | 0.00 0.03 0.04 | 0.12 0.05 | 2.89 2.88", "Si4 | -2.28 1.29 0.26 | 0.01 -0.01 -0.04 | 0.10 0.05 | 2.90 2.90", "C3 | -2.06 1.17 2.14 | 0.00 0.00 -0.01 | 0.00 0.00 | -2.84 -2.84", "C4 | -0.53 -1.47 -2.90 | 0.01 0.01 -0.01 | 0.02 0.00 | -2.86 -2.87"]}, "curves_in_HSE06": {"columns": "x | Q in u½Å | the cell's energy in eV above its own minimum, of C_i(0) | of C_i(-1). Brackets mark a point that the curve leaves out, as one charge's electrons are changing their state there or before it, and a dash one that wasn't obtained.", "points": ["-3.35 | -2.25 | 2.561 | –", "-2.40 | -1.61 | 1.381 | –", "-1.54 | -1.03 | 0.589 | (1.266)", "-0.73 | -0.49 | 0.136 | 0.675", "0.00 | 0.00 | 0.000 | 0.237", "0.25 | 0.17 | 0.016 | 0.135", "0.50 | 0.34 | 0.066 | 0.061", "0.75 | 0.50 | 0.150 | 0.015", "1.00 | 0.67 | 0.269 | 0.000", "1.75 | 1.18 | 0.840 | 0.148", "2.51 | 1.69 | 1.746 | 0.611", "3.27 | 2.19 | 2.987 | 1.408", "4.05 | 2.72 | 4.628 | 2.607"]}, "host_crystal": {"primitive_cell_Å": ["3.0779 0.0000 0.0000", "-1.5390 2.6655 0.0000", "0.0000 0.0000 10.0772"], "supercell_matrix": [[0, 4, 0], [2, -1, -1], [-5, -2, 0]], "nearest_image_Å": 12.3, "means_over_directions_in_r²SCAN": {"optical_permittivity": 6.64, "static_permittivity": 10.0, "mean_longitudinal_optical_phonon_meV": 121}, "masses_of_one_band_and_valley_in_HSE06": {"electron": {"density_of_states": 0.35, "harmonic_mean": 0.34}, "hole": {"density_of_states": 1.6, "harmonic_mean": 0.68}}}, "notes_on_the_results": {"notes_with_values_in_HSE06_unless_they_name_another_method": ["In the search for starts C_i(0) had another spin within 0.1 eV, so its spin is undecided.", "This C_i(-1) lies 0.26 eV above the lowest that was found at that charge, and so is metastable. The level between the two charges' lowest states is at 2.54 eV from the valence band's edge."]}, "run_times": ["HSE06 relaxation and search for lower electronic states in our DFT code, 4 runs (161 atoms): 22 to 28 s each on one H200.", "HSE06 in our DFT code: both charges' relaxations, the points of both curves, and the searches for lower electronic states (161 atoms): 202 s on one H200.", "HSE06 relaxation of the perfect supercell, and band edges in the primitive cell, in our DFT code (160 atoms): 12 s on one H200.", "HSE06 electron–phonon couplings with the band edges in our DFT code (161 atoms): 119 s on one H200.", "DD-r²SCAN in our DFT code: both charges' relaxations, the points of both curves, and the searches for lower electronic states (161 atoms): 206 s on one H200.", "DD-r²SCAN relaxation of the perfect supercell, and band edges in the primitive cell, in our DFT code (160 atoms): 15 s on one H100.", "HISS in our DFT code: both charges' relaxations, the points of both curves, and the searches for lower electronic states (161 atoms): 241 s on one H200.", "HISS relaxation of the perfect supercell, and band edges in the primitive cell, in our DFT code (160 atoms): 33 s on one H200.", "r²SCAN in our DFT code: both charges' relaxations, the points of both curves, and the searches for lower electronic states (161 atoms): 530 s on 32 vCPUs (AMD EPYC).", "r²SCAN relaxation of the perfect supercell, and band edges in the primitive cell, in our DFT code (160 atoms): 17 s on 32 vCPUs (AMD EPYC)."]}